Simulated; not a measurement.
{"formula": "Ti5Nb5P6", "space_group": "Amm2", "property": "plasma frequency and Fermi velocity", "method": {"name": "r²SCAN", "program": "The DFT code and BoltzTraP2 26.3.1", "known_error": "In our tests on 28 metals, its plasma frequencies missed the measured ones by 13% in the median and were mostly too high, most of all in the magnets Fe and FeSn, at 1.7 and 2.6 times the measured."}, "notes": ["BoltzTraP2 interpolated the bands from 1036 irreducible k-points. The sums over the Fermi surface are at 300 K, without spin–orbit coupling. The plasma frequency is Drude's, unscreened. All electrons are taken to have one mean free path λ, which isn't calculated. Correlations that make electrons heavier are left out."], "values": {"plasma_frequency_eV": 2.02, "rms_fermi_velocity_1e5_m_per_s": 2.03, "resistivity_times_mean_free_path_1e-16_ohm_m2": 26.9, "lowest_plasma_frequency_eV": 1.87, "highest_plasma_frequency_eV": 2.24, "resistivity_times_mean_free_path_along_best_axis_1e-16_ohm_m2": 23.3, "resistivity_times_mean_free_path_along_worst_axis_1e-16_ohm_m2": 31.4}, "structure": {"cell": {"a": 5.098, "b": 12.673, "c": 7.303}, "sites": [["Ti", "2a", 0, 0, 0], ["Ti", "8f", 0.2494, 0.1668, 0.2482], ["Nb", "2b", 0.5, 0, 0.4925], ["Nb", "4d", 0, 0.1276, 0.6205], ["Nb", "4e", 0.5, 0.1274, 0.8764], ["P", "2a", 0, 0, 0.3539], ["P", "2b", 0.5, 0, 0.1392], ["P", "4d", 0, 0.1935, 0.9448], ["P", "4e", 0.5, 0.1962, 0.552]], "relaxed_in": "r²SCAN", "starting_structure": "a calculated one from the Alexandria database"}, "ground_state": {"method": "r²SCAN", "program": "dft", "energy_above_hull_meV_per_atom": 59, "magnetic_order": "none"}, "notes_on_the_results": {"notes": ["The plasma frequency is 2.24 eV along a, 1.92 along b and 1.87 along c, with a root mean square of 2.02. On their own k-mesh, these sums have 0.55 states per eV and atom at the Fermi level.", "The resistivity times λ is 23.3 × 10⁻¹⁶ Ω m² along a, 27.4 along b and 31.4 along c, with a harmonic mean of 26.9."]}, "run_times": {"this_property": ["r²SCAN single point with band energies, 7 runs (16 atoms, 192 k-points): from 14 s (bands at 69 k-points) to 64 s (bands at 1,036 k-points) on 16 vCPUs (AMD EPYC), summing to 4.7 min.", "BoltzTraP2, band interpolation and Boltzmann transport, 4 runs (16 atoms, 10 bands): from 5 s (69 irreducible k-points) to 9 s (1,036 irreducible k-points) on 4 vCPUs (AMD EPYC), summing to 24 s.", "Together these used 76 vCPU-minutes."]}}